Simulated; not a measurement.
{"formula": "V4MoCr3", "space_group": "Pmmm", "property": "optical response and colour of a metal", "method": {"name": "r²SCAN", "program": "dft", "known_error": "In our tests on 21 metals, its reflectance near 633 nm missed the measured one by 4 percentage points in the median, but by 19 to 28 in copper, TiN and AuAl₂, and in an earlier test by 38 in VN."}, "notes": ["The spectrum is that of independent particles, without local fields or spin–orbit coupling. The free electrons' damping isn't calculated, but taken as 0.1 eV. The transitions between bands are smeared by 0.1 eV, and their lifetimes, which would smooth peaks and dips, are left out.", "A reflectance is a flat surface's at normal incidence, and the colour is that of its mirror reflection in daylight. They and ε are means over polarisations. The film is free-standing and has that mean ε, and the sunlight is AM1.5G. The sphere is far smaller than the wavelength, and a value for a range is a mean over photon energy.", "These are the figures of the magnetic order that is given, and can change much with that order. The plasma energy and colour can be far off if the moments are false.", "The lowest plasmon is taken as the first energy at which ε₁ rises through zero with an ε₂ under 2, or under 5 if that zero is sharp. The strongest peak of energy loss can lie far higher. Over 8 eV ε₁ often grazes zero, so the plasmon can be many eV wide, and another zero could have counted. Its energy hasn't been tested against measurement.", "The remaining notes are on the crystal's structure and ground state.", "r²SCAN puts the magnetic metals Cr, Fe and Co too low in energy beside many of their compounds, so one that has been made can seem unstable, most of all where that element is among its competing phases.", "r²SCAN can give a metal moments that are too large, or that the real one lacks, and can choose the wrong order."], "values": {"unscreened_plasma_energy_of_free_electrons_eV": 5.48, "least_unscreened_plasma_energy_over_polarisations_eV": 4.36, "polarisation_of_plasmon_and_onset": "along a", "lowest_plasmon_eV": 10.68, "interband_onset_eV": null, "reflectance_percent": {"450 nm": 57, "550 nm": 56, "633 nm": 55, "650 nm": 55}, "permittivity_at_633_nm": {"ε1": 11, "ε2": 29}, "interband_ε2": {"0.5 eV": 69, "0.75 eV": 41, "1 eV": 27, "1.25 eV": 17, "1.5 eV": 18, "2 eV": 29, "3 eV": 29, "5 eV": 10}, "colour_CIELAB": {"L*": 80, "a*": 0, "b*": -1, "C*": 1}, "sunlight_absorbed_by_an_opaque_piece_percent": 39, "daylight_through_a_10_nm_film_percent": 14, "width_of_hyperbolic_range_eV": 0.0, "absorption_of_a_small_sphere_in_water_um2_per_um3": {"400 to 700 nm": 8.1, "700 to 1350 nm": 5.4}, "mean_interband_ε2_from_800_to_2500_nm": 30}, "structure": {"cell": {"a": 2.97, "b": 4.187, "c": 8.454}, "sites": [["V", "1a", 0, 0, 0], ["V", "1c", 0, 0, 0.5], ["V", "2r", 0, 0.5, 0.2582], ["Mo", "1f", 0.5, 0.5, 0], ["Cr", "1h", 0.5, 0.5, 0.5], ["Cr", "2s", 0.5, 0, 0.2578]], "relaxed_in": "r²SCAN", "starting_structure": "a calculated one from the Alexandria database"}, "ground_state": {"method": "r²SCAN", "program": "dft", "energy_above_hull_meV_per_atom": 56, "magnetic_order": "ferrimagnetic"}, "notes_on_the_results": {"notes": ["The free electrons' plasma energy is 5.48 eV (6.5 along a, 5.4 along b and 4.4 along c). The plasmon is given for light polarised along a, where the crystal conducts best. That polarisation's ε₁ first rises through zero at 1.39 eV, but with an ε₂ of 17 that is too damped to count as a plasmon. The lowest zero that is sharp, or has little loss, is the plasmon at 10.68 eV.", "Up to 8 eV, the mean ε₂ of the transitions between bands has local peaks of 30 at 3.2 eV and 4.3 at 7.5 eV. For light polarised along a, the ε₂ of the transitions between bands is already over 1 at 0.3 eV, the lowest energy that is looked at, so no onset is given. A clear window, in which it stays under 1 just above the plasmon, is looked for only where the plasmon lies under 5 eV.", "Between 0.5 and 5 eV, a small sphere of it in water absorbs with its most prominent peak at 1.35 eV, where its cross-section for each volume is 8.1 μm² per μm³ and ε is −2.6 + 17i for the polarisation that absorbs most. By 5 eV that cross-section has risen further, to 30. The sphere's plasmon needs ε₁ near −3.5 and a small ε₂.", "From 3.11 eV to 3.28 eV, ε₁ is negative for one polarisation and positive for another. But to count as hyperbolic it has to be larger in size than ε₂ in both, and no such range is 0.05 eV wide. Within that stretch it comes nearest at 3.20 eV, where ε is −1.7 + 30i along a, 1.2 + 31i along b and 1.7 + 30i along c."]}, "run_times": {"this_property": ["r²SCAN single point with independent-particle optics (8 atoms, 840 k-points, 420-point k-mesh for the optics, 130 bands, k·p interpolation between the k-points, spin-polarised): 54 s on 16 vCPUs (AMD EPYC)."]}}